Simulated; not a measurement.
{"series": "the dangling bond left at site 133 in a stack of nitrided SiO₂ on Si(110), and in stacks of the same bonding, by the channel's share of Ge", "what_changes": "the channel's share of Ge", "about": "These values are gathered from the members' own records, and the series may have further members that aren't given here. A pair of members is compared in the methods that have both. The methods disagree on it if two put it in opposite orders, each by more than any stated margin, and it's otherwise too close to tell if one is within that margin. Signs are counted likewise. A percentage is null where the mean size is within the margin. Agreement between methods doesn't show that they're right.", "quantities": [{"quantity": "the level +1/0, in eV over the valence edge that each member names", "methods_and_checks": ["Plane-wave PAW DFT, with waves that fade out about a cutoff of 510 eV and end at 561, the one k-point (¼, ¼, ¼) and 0.01 eV of Gaussian smearing. The meta-GGA r²SCAN and the screened hybrid HSE06 each relaxed all the atoms, at a fixed lattice. Each cell is a periodic stack of 200 to 350 atoms or so, and a charge's images are corrected for in a model of layered dielectrics. Each charge has the lowest form that a search found near that site with the charge kept at the defect. Where a level lies outside the stack's gap, one of its charges is only metastable, and may lie several eV over a form that gives its carrier to the bands. A layer's band edges are calculated apart, in the same functional on a k-mesh, and lined up by the potential at its inner atoms. They are the bulk material's, and lack a thin layer's confinement, though a monolayer's are those of the lone sheet. A crystal's have r²SCAN's shift from spin–orbit coupling, which nothing else has, and a glass's lie in the tails of its bands. Against 10 measured levels of dangling bonds at Si and SiC under SiO₂, HSE06 was 0.58 eV off on average (28% of the gap). That failed our check, as it did no better between like cases than predicting no change. On Si its +1/0 levels were on average 0.31 eV too low (28%), and its 0/−1 levels 0.13 eV too high (12%). On SiC those of a C adatom over a second-layer C, which may not be the measured centre, were 2.01 eV too high (62%). Against 46 measured levels of main-group defects in bulk crystals, placed in the middle of such stacks' channels, HSE06 gave a value for 43, and was 0.13 eV off on average (7% of the gap). That missed our marks, but beat predicting no change between like cases. Against 24 measured levels of transition metals placed likewise, HSE06 was 0.18 eV off on average (13% of the gap). That passed our check. Against 9 measured levels in insulators, which are less surely assigned, HSE06 gave a value for 7, and was 0.54 eV off on average (8% of the insulator's calculated gap), mostly too low. That missed our marks, but beat predicting no change between like cases. Against 36 measured valence offsets at insulators, HSE06 was 0.73 eV off on average (36% of their size), mostly too low. That missed our marks, but beat predicting no change between like cases. HSE06's isotropic hyperfine couplings were a median of 22% from 9 measured ones. That missed our marks, but beat predicting no change between like cases."], "members": [{"member": "0%: a dangling bond on Si, backed by three O, 6.1 Å into the amorphous SiO₂ from interface 1, Si(110) under nitrided SiO₂ (at H133), from the valence edge of Si", "note": "In HSE06 the search found a lower electronic state for charge −1, whose energy is given without a relaxation of its own. In charge +1 the atoms ended in different forms in HSE06 and r²SCAN, so part of their difference is one of structure. In HSE06 a small part of charge −1 lies in the stack's own bands. In HSE06 charge −1 has a partly filled orbital.", "HSE06": 0.36, "HISS": 0.59, "TASK": 0.0, "r²SCAN": 0.08}, {"member": "25%: a dangling bond on Si, backed by three O, 6.1 Å into the amorphous SiO₂ from interface 1, strained Si₀.₇₅Ge₀.₂₅(110) under nitrided SiO₂ (at H133), from the valence edge of Si₀.₇₅Ge₀.₂₅", "note": "In r²SCAN the search found a lower electronic state for charge −1, whose energy is given without a relaxation of its own. In charge +1 the atoms ended in different forms in HSE06 and r²SCAN, so part of their difference is one of structure.", "HSE06": 0.09, "HISS": 0.3, "TASK": -0.26, "r²SCAN": -0.17}], "agreement": {"margin": 0.05, "HISS against HSE06": {"on_each_member's_sign": {"agree": 2, "disagree": 0}, "on_each_pair's_order": {"agree": 1, "disagree": 0}, "mean_difference": 0.22, "mean_absolute_difference_as_percent_of_the_mean_size": 97.8, "mean_absolute_difference_in_changes_between_members_as_percent_of_their_mean_size": 7.4}, "TASK against HSE06": {"on_each_member's_sign": {"agree": 0, "disagree": 1, "too_close_to_tell": 1}, "on_each_pair's_order": {"agree": 1, "disagree": 0}, "mean_difference": -0.355, "mean_absolute_difference_as_percent_of_the_mean_size": 157.8, "mean_absolute_difference_in_changes_between_members_as_percent_of_their_mean_size": 3.7}, "r²SCAN against HSE06": {"on_each_member's_sign": {"agree": 1, "disagree": 1}, "on_each_pair's_order": {"agree": 1, "disagree": 0}, "mean_difference": -0.27, "mean_absolute_difference_as_percent_of_the_mean_size": 120.0, "mean_absolute_difference_in_changes_between_members_as_percent_of_their_mean_size": 7.4}}}, {"quantity": "the level 0/−1, in eV over the valence edge that each member names", "methods_and_checks": ["Plane-wave PAW DFT, with waves that fade out about a cutoff of 510 eV and end at 561, the one k-point (¼, ¼, ¼) and 0.01 eV of Gaussian smearing. The meta-GGA r²SCAN and the screened hybrid HSE06 each relaxed all the atoms, at a fixed lattice. Each cell is a periodic stack of 200 to 350 atoms or so, and a charge's images are corrected for in a model of layered dielectrics. Each charge has the lowest form that a search found near that site with the charge kept at the defect. Where a level lies outside the stack's gap, one of its charges is only metastable, and may lie several eV over a form that gives its carrier to the bands. A layer's band edges are calculated apart, in the same functional on a k-mesh, and lined up by the potential at its inner atoms. They are the bulk material's, and lack a thin layer's confinement, though a monolayer's are those of the lone sheet. A crystal's have r²SCAN's shift from spin–orbit coupling, which nothing else has, and a glass's lie in the tails of its bands. Against 10 measured levels of dangling bonds at Si and SiC under SiO₂, HSE06 was 0.58 eV off on average (28% of the gap). That failed our check, as it did no better between like cases than predicting no change. On Si its +1/0 levels were on average 0.31 eV too low (28%), and its 0/−1 levels 0.13 eV too high (12%). On SiC those of a C adatom over a second-layer C, which may not be the measured centre, were 2.01 eV too high (62%). Against 46 measured levels of main-group defects in bulk crystals, placed in the middle of such stacks' channels, HSE06 gave a value for 43, and was 0.13 eV off on average (7% of the gap). That missed our marks, but beat predicting no change between like cases. Against 24 measured levels of transition metals placed likewise, HSE06 was 0.18 eV off on average (13% of the gap). That passed our check. Against 9 measured levels in insulators, which are less surely assigned, HSE06 gave a value for 7, and was 0.54 eV off on average (8% of the insulator's calculated gap), mostly too low. That missed our marks, but beat predicting no change between like cases. Against 36 measured valence offsets at insulators, HSE06 was 0.73 eV off on average (36% of their size), mostly too low. That missed our marks, but beat predicting no change between like cases. HSE06's isotropic hyperfine couplings were a median of 22% from 9 measured ones. That missed our marks, but beat predicting no change between like cases."], "members": [{"member": "0%: a dangling bond on Si, backed by three O, 6.1 Å into the amorphous SiO₂ from interface 1, Si(110) under nitrided SiO₂ (at H133), from the valence edge of Si", "note": "In HSE06 the search found a lower electronic state for charge −1, whose energy is given without a relaxation of its own. In charge +1 the atoms ended in different forms in HSE06 and r²SCAN, so part of their difference is one of structure. In HSE06 a small part of charge −1 lies in the stack's own bands. In HSE06 charge −1 has a partly filled orbital.", "HSE06": 2.06, "HISS": 2.5, "TASK": 2.01}, {"member": "25%: a dangling bond on Si, backed by three O, 6.1 Å into the amorphous SiO₂ from interface 1, strained Si₀.₇₅Ge₀.₂₅(110) under nitrided SiO₂ (at H133), from the valence edge of Si₀.₇₅Ge₀.₂₅", "note": "In r²SCAN the search found a lower electronic state for charge −1, whose energy is given without a relaxation of its own. In charge +1 the atoms ended in different forms in HSE06 and r²SCAN, so part of their difference is one of structure.", "HSE06": 1.84, "HISS": 2.26, "TASK": 1.81, "r²SCAN": 1.38}], "agreement": {"margin": 0.05, "HISS against HSE06": {"on_each_member's_sign": {"agree": 2, "disagree": 0}, "on_each_pair's_order": {"agree": 1, "disagree": 0}, "mean_difference": 0.43, "mean_absolute_difference_as_percent_of_the_mean_size": 22.1, "mean_absolute_difference_in_changes_between_members_as_percent_of_their_mean_size": 9.1}, "TASK against HSE06": {"on_each_member's_sign": {"agree": 2, "disagree": 0}, "on_each_pair's_order": {"agree": 1, "disagree": 0}, "mean_difference": -0.04, "mean_absolute_difference_as_percent_of_the_mean_size": 2.1, "mean_absolute_difference_in_changes_between_members_as_percent_of_their_mean_size": 9.1}}}, {"quantity": "the formation energy of charge +1, in eV, from the site with its H, with atoms exchanged with their elements and the Fermi level at the valence edge that each member names", "methods_and_checks": ["Plane-wave PAW DFT, with waves that fade out about a cutoff of 510 eV and end at 561, the one k-point (¼, ¼, ¼) and 0.01 eV of Gaussian smearing. The meta-GGA r²SCAN and the screened hybrid HSE06 each relaxed all the atoms, at a fixed lattice. Each cell is a periodic stack of 200 to 350 atoms or so, and a charge's images are corrected for in a model of layered dielectrics. Each charge has the lowest form that a search found near that site with the charge kept at the defect. Where a level lies outside the stack's gap, one of its charges is only metastable, and may lie several eV over a form that gives its carrier to the bands. A layer's band edges are calculated apart, in the same functional on a k-mesh, and lined up by the potential at its inner atoms. They are the bulk material's, and lack a thin layer's confinement, though a monolayer's are those of the lone sheet. A crystal's have r²SCAN's shift from spin–orbit coupling, which nothing else has, and a glass's lie in the tails of its bands. Against 10 measured levels of dangling bonds at Si and SiC under SiO₂, HSE06 was 0.58 eV off on average (28% of the gap). That failed our check, as it did no better between like cases than predicting no change. On Si its +1/0 levels were on average 0.31 eV too low (28%), and its 0/−1 levels 0.13 eV too high (12%). On SiC those of a C adatom over a second-layer C, which may not be the measured centre, were 2.01 eV too high (62%). Against 46 measured levels of main-group defects in bulk crystals, placed in the middle of such stacks' channels, HSE06 gave a value for 43, and was 0.13 eV off on average (7% of the gap). That missed our marks, but beat predicting no change between like cases. Against 24 measured levels of transition metals placed likewise, HSE06 was 0.18 eV off on average (13% of the gap). That passed our check. Against 9 measured levels in insulators, which are less surely assigned, HSE06 gave a value for 7, and was 0.54 eV off on average (8% of the insulator's calculated gap), mostly too low. That missed our marks, but beat predicting no change between like cases. Against 36 measured valence offsets at insulators, HSE06 was 0.73 eV off on average (36% of their size), mostly too low. That missed our marks, but beat predicting no change between like cases. HSE06's isotropic hyperfine couplings were a median of 22% from 9 measured ones. That missed our marks, but beat predicting no change between like cases."], "members": [{"member": "0%: a dangling bond on Si, backed by three O, 6.1 Å into the amorphous SiO₂ from interface 1, Si(110) under nitrided SiO₂ (at H133), from the valence edge of Si", "note": "In HSE06 the search found a lower electronic state for charge −1, whose energy is given without a relaxation of its own. In charge +1 the atoms ended in different forms in HSE06 and r²SCAN, so part of their difference is one of structure. In HSE06 a small part of charge −1 lies in the stack's own bands. In HSE06 charge −1 has a partly filled orbital.", "HSE06": 1.58, "HISS": 1.44, "r²SCAN": 1.8}, {"member": "25%: a dangling bond on Si, backed by three O, 6.1 Å into the amorphous SiO₂ from interface 1, strained Si₀.₇₅Ge₀.₂₅(110) under nitrided SiO₂ (at H133), from the valence edge of Si₀.₇₅Ge₀.₂₅", "note": "In r²SCAN the search found a lower electronic state for charge −1, whose energy is given without a relaxation of its own. In charge +1 the atoms ended in different forms in HSE06 and r²SCAN, so part of their difference is one of structure.", "HSE06": 1.85, "HISS": 1.73, "r²SCAN": 2.05}], "agreement": {"margin": 0.05, "all methods": {"on_each_member's_sign": {"agree": 2, "disagree": 0}, "on_each_pair's_order": {"agree": 1, "disagree": 0}}, "HISS against HSE06": {"on_each_member's_sign": {"agree": 2, "disagree": 0}, "on_each_pair's_order": {"agree": 1, "disagree": 0}, "mean_difference": -0.13, "mean_absolute_difference_as_percent_of_the_mean_size": 7.6, "mean_absolute_difference_in_changes_between_members_as_percent_of_their_mean_size": 7.4}, "r²SCAN against HSE06": {"on_each_member's_sign": {"agree": 2, "disagree": 0}, "on_each_pair's_order": {"agree": 1, "disagree": 0}, "mean_difference": 0.21, "mean_absolute_difference_as_percent_of_the_mean_size": 12.2, "mean_absolute_difference_in_changes_between_members_as_percent_of_their_mean_size": 7.4}}}, {"quantity": "the formation energy of charge 0, in eV, from the site with its H, with atoms exchanged with their elements", "methods_and_checks": ["Plane-wave PAW DFT, with waves that fade out about a cutoff of 510 eV and end at 561, the one k-point (¼, ¼, ¼) and 0.01 eV of Gaussian smearing. The meta-GGA r²SCAN and the screened hybrid HSE06 each relaxed all the atoms, at a fixed lattice. Each cell is a periodic stack of 200 to 350 atoms or so, and a charge's images are corrected for in a model of layered dielectrics. Each charge has the lowest form that a search found near that site with the charge kept at the defect. Where a level lies outside the stack's gap, one of its charges is only metastable, and may lie several eV over a form that gives its carrier to the bands. A layer's band edges are calculated apart, in the same functional on a k-mesh, and lined up by the potential at its inner atoms. They are the bulk material's, and lack a thin layer's confinement, though a monolayer's are those of the lone sheet. A crystal's have r²SCAN's shift from spin–orbit coupling, which nothing else has, and a glass's lie in the tails of its bands. Against 10 measured levels of dangling bonds at Si and SiC under SiO₂, HSE06 was 0.58 eV off on average (28% of the gap). That failed our check, as it did no better between like cases than predicting no change. On Si its +1/0 levels were on average 0.31 eV too low (28%), and its 0/−1 levels 0.13 eV too high (12%). On SiC those of a C adatom over a second-layer C, which may not be the measured centre, were 2.01 eV too high (62%). Against 46 measured levels of main-group defects in bulk crystals, placed in the middle of such stacks' channels, HSE06 gave a value for 43, and was 0.13 eV off on average (7% of the gap). That missed our marks, but beat predicting no change between like cases. Against 24 measured levels of transition metals placed likewise, HSE06 was 0.18 eV off on average (13% of the gap). That passed our check. Against 9 measured levels in insulators, which are less surely assigned, HSE06 gave a value for 7, and was 0.54 eV off on average (8% of the insulator's calculated gap), mostly too low. That missed our marks, but beat predicting no change between like cases. Against 36 measured valence offsets at insulators, HSE06 was 0.73 eV off on average (36% of their size), mostly too low. That missed our marks, but beat predicting no change between like cases. HSE06's isotropic hyperfine couplings were a median of 22% from 9 measured ones. That missed our marks, but beat predicting no change between like cases."], "members": [{"member": "0%: a dangling bond on Si, backed by three O, 6.1 Å into the amorphous SiO₂ from interface 1, Si(110) under nitrided SiO₂ (at H133), from the valence edge of Si", "note": "In HSE06 the search found a lower electronic state for charge −1, whose energy is given without a relaxation of its own. In charge +1 the atoms ended in different forms in HSE06 and r²SCAN, so part of their difference is one of structure. In HSE06 a small part of charge −1 lies in the stack's own bands. In HSE06 charge −1 has a partly filled orbital.", "HSE06": 1.94, "HISS": 2.02, "r²SCAN": 1.88}, {"member": "25%: a dangling bond on Si, backed by three O, 6.1 Å into the amorphous SiO₂ from interface 1, strained Si₀.₇₅Ge₀.₂₅(110) under nitrided SiO₂ (at H133), from the valence edge of Si₀.₇₅Ge₀.₂₅", "note": "In r²SCAN the search found a lower electronic state for charge −1, whose energy is given without a relaxation of its own. In charge +1 the atoms ended in different forms in HSE06 and r²SCAN, so part of their difference is one of structure.", "HSE06": 1.94, "HISS": 2.02, "r²SCAN": 1.88}], "agreement": {"margin": 0.05, "all methods": {"on_each_member's_sign": {"agree": 2, "disagree": 0}, "on_each_pair's_order": {"agree": 0, "disagree": 0, "too_close_to_tell": 1}}, "HISS against HSE06": {"on_each_member's_sign": {"agree": 2, "disagree": 0}, "on_each_pair's_order": {"agree": 0, "disagree": 0, "too_close_to_tell": 1}, "mean_difference": 0.08, "mean_absolute_difference_as_percent_of_the_mean_size": 4.1, "mean_absolute_difference_in_changes_between_members_as_percent_of_their_mean_size": null}, "r²SCAN against HSE06": {"on_each_member's_sign": {"agree": 2, "disagree": 0}, "on_each_pair's_order": {"agree": 0, "disagree": 0, "too_close_to_tell": 1}, "mean_difference": -0.06, "mean_absolute_difference_as_percent_of_the_mean_size": 3.1, "mean_absolute_difference_in_changes_between_members_as_percent_of_their_mean_size": null}}}, {"quantity": "the formation energy of charge −1, in eV, from the site with its H, with atoms exchanged with their elements and the Fermi level at the valence edge that each member names", "methods_and_checks": ["Plane-wave PAW DFT, with waves that fade out about a cutoff of 510 eV and end at 561, the one k-point (¼, ¼, ¼) and 0.01 eV of Gaussian smearing. The meta-GGA r²SCAN and the screened hybrid HSE06 each relaxed all the atoms, at a fixed lattice. Each cell is a periodic stack of 200 to 350 atoms or so, and a charge's images are corrected for in a model of layered dielectrics. Each charge has the lowest form that a search found near that site with the charge kept at the defect. Where a level lies outside the stack's gap, one of its charges is only metastable, and may lie several eV over a form that gives its carrier to the bands. A layer's band edges are calculated apart, in the same functional on a k-mesh, and lined up by the potential at its inner atoms. They are the bulk material's, and lack a thin layer's confinement, though a monolayer's are those of the lone sheet. A crystal's have r²SCAN's shift from spin–orbit coupling, which nothing else has, and a glass's lie in the tails of its bands. Against 10 measured levels of dangling bonds at Si and SiC under SiO₂, HSE06 was 0.58 eV off on average (28% of the gap). That failed our check, as it did no better between like cases than predicting no change. On Si its +1/0 levels were on average 0.31 eV too low (28%), and its 0/−1 levels 0.13 eV too high (12%). On SiC those of a C adatom over a second-layer C, which may not be the measured centre, were 2.01 eV too high (62%). Against 46 measured levels of main-group defects in bulk crystals, placed in the middle of such stacks' channels, HSE06 gave a value for 43, and was 0.13 eV off on average (7% of the gap). That missed our marks, but beat predicting no change between like cases. Against 24 measured levels of transition metals placed likewise, HSE06 was 0.18 eV off on average (13% of the gap). That passed our check. Against 9 measured levels in insulators, which are less surely assigned, HSE06 gave a value for 7, and was 0.54 eV off on average (8% of the insulator's calculated gap), mostly too low. That missed our marks, but beat predicting no change between like cases. Against 36 measured valence offsets at insulators, HSE06 was 0.73 eV off on average (36% of their size), mostly too low. That missed our marks, but beat predicting no change between like cases. HSE06's isotropic hyperfine couplings were a median of 22% from 9 measured ones. That missed our marks, but beat predicting no change between like cases."], "members": [{"member": "0%: a dangling bond on Si, backed by three O, 6.1 Å into the amorphous SiO₂ from interface 1, Si(110) under nitrided SiO₂ (at H133), from the valence edge of Si", "note": "In HSE06 the search found a lower electronic state for charge −1, whose energy is given without a relaxation of its own. In charge +1 the atoms ended in different forms in HSE06 and r²SCAN, so part of their difference is one of structure. In HSE06 a small part of charge −1 lies in the stack's own bands. In HSE06 charge −1 has a partly filled orbital.", "HSE06": 4.01, "HISS": 4.53}, {"member": "25%: a dangling bond on Si, backed by three O, 6.1 Å into the amorphous SiO₂ from interface 1, strained Si₀.₇₅Ge₀.₂₅(110) under nitrided SiO₂ (at H133), from the valence edge of Si₀.₇₅Ge₀.₂₅", "note": "In r²SCAN the search found a lower electronic state for charge −1, whose energy is given without a relaxation of its own. In charge +1 the atoms ended in different forms in HSE06 and r²SCAN, so part of their difference is one of structure.", "HSE06": 3.78, "HISS": 4.28, "r²SCAN": 3.26}], "agreement": {"margin": 0.05, "all methods": {"on_each_member's_sign": {"agree": 2, "disagree": 0}, "on_each_pair's_order": {"agree": 1, "disagree": 0}}, "HISS against HSE06": {"on_each_member's_sign": {"agree": 2, "disagree": 0}, "on_each_pair's_order": {"agree": 1, "disagree": 0}, "mean_difference": 0.51, "mean_absolute_difference_as_percent_of_the_mean_size": 13.1, "mean_absolute_difference_in_changes_between_members_as_percent_of_their_mean_size": 8.7}}}]}